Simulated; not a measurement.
{"formula": "AgCdInSe3", "space_group": "Cm", "property": "point defect", "of": {"defect": "Se vacancy", "site": ["Se", "2a", 0.4988, 0, 0.2459]}, "method": {"name": "HSE06 supercell at one k-point, with the atoms held where r²SCAN+rVV10 left them after a search in PBEsol, and corrected for its size", "program": "VASP 6.6.1, with our DFT code for the band gap and the permittivities, and pydefect 0.10.1 for the correction", "known_error": "Seven anion vacancies' levels were 0.5 eV from measured ones on average."}, "notes": ["Only the nearest neighbours are listed, so longer bonds may be left out.", "The remaining notes are on the crystal's structure and ground state.", "r²SCAN+rVV10 puts Cu's and Ag's filled d levels too high, so such a compound's gap is typically 0.6 to 1.1 eV too narrow, and can close."], "caution": "Some of these results are doubtful; see the notes after them.", "structure": {"cell": {"a": 14.222, "b": 4.262, "c": 6.125, "beta": 115.62}, "sites": [["Ag", "2a", 0, 0, 0], ["Cd", "2a", 0.3344, 0, 0.3319], ["In", "2a", 0.6626, 0, 0.6458], ["Se", "2a", 0.1652, 0, 0.9042], ["Se", "2a", 0.4988, 0, 0.2459], ["Se", "2a", 0.831, 0, 0.5826]], "relaxed_in": "r²SCAN+rVV10", "starting_structure": "a calculated one, made by putting other elements into a structure from the Materials Project or the Crystallography Open Database and relaxing it with the learned potential PET-OMat"}, "values": {"host_band_gap_eV": 0.74, "stable_charges": [2, 0], "further_charges_may_be_stable": true, "transition_levels": [{"charges": "+2/0", "above_valence_band_eV": 0.28, "below_conduction_band_eV": 0.46}]}, "ground_state": {"method": "r²SCAN+rVV10", "program": "our DFT code", "energy_above_hull_meV_per_atom": 14, "magnetic_order": "none"}, "notes_on_the_results": {"notes": ["Charges from +2 to −2 were calculated, in a supercell of 48 atoms whose images lie 10.5 Å apart. There, at one mean-value k-point, away from Γ, VASP relaxed 15 defect structures with PBEsol, and then, with r²SCAN+rVV10, the best at each charge that the defect held. A relaxation stops, often at its first step in the second functional, once it is predicted to gain under 4 meV more in the first or 8 meV in the second, and that gain is counted. One that runs out of steps may have up to 50 meV left. The size correction (after Kumagai and Oba) uses a static permittivity of 10.0 to 11.1 by axis, from our DFT code's perturbation theory with r²SCAN. That functional gives this crystal a direct gap of only 0.22 eV, so the permittivity is a rough one, from a coarse k-mesh that avoids the points of high symmetry. Of three sites it is on the one that is lowest at a charge of +2, by 0.19 and 0.40 eV in PBEsol. Its other charges were started only there, and on another site its levels may differ.", "VASP then ran HSE06 on three of the defect's structures and on the perfect cell, with the atoms held. Those are the states that were stable in r²SCAN or might become so, and the hybrid hasn't tested any other charge. The valence-band top is the perfect cell's highest level, moved by r²SCAN's step from its k-point to the true top, and the gap of 0.7 eV is HSE06's by our DFT code.", "As the Fermi level rises through the gap, the defect's charge goes from +2 to 0. (+2/0) lies 0.28 eV above the valence-band top and 0.46 eV below the conduction-band bottom. It takes more than one electron at once, and there the charge +1 lies at most 0.28 eV higher (which is what a free hole adds to the charge of 0), so the size of any negative U isn't known. No negative state was found to be stable in the gap (though the crossing (0/−1) lies only 0.45 eV inside the conduction band).", "Counting from the valence-band top, the study from r²SCAN+rVV10's energies, in the same gap, has no level in the gap.", "At a charge of +2, its nearest In (at first 2.55 Å away) moves about 0.8 Å outwards, its 2 nearest Ag (at first 2.61 Å away) move about 0.65 Å outwards, and its nearest Cd (at first 2.61 Å away) moves about 0.7 Å outwards. At a charge of 0, one Ag atom nearby moves 1.0 Å towards the site, and then has 3 Se at 2.75 to 3.00 Å, 1 Ag at 2.82 Å, 1 In at 2.90 Å and 1 Cd at 3.05 Å, while one other Ag atom moves 0.9 Å towards the site.", "That near the valence-band top, and at so high a charge, (+2/0) may not lie in the gap at all, given the error of the correction for the cell's size."]}, "run_times": {"this_property": ["Our DFT code, r²SCAN single point, 2 runs (6 atoms): 9 s (60 k-points) and 12 s (243 k-points) on 4 vCPUs.", "Our DFT code, r²SCAN single point with band energies, 4 runs (6 atoms, 135 k-points): from 10 s (bands at 5 k-points) to 32 s (bands at 205 k-points) on 4 vCPUs, summing to 80 s.", "Our DFT code, HSE06 single point with band energies, 2 runs (6 atoms, 135 k-points): 2.5 min (bands at 1 k-point) and 3.6 min (bands at 5 k-points) on 16 vCPUs (AMD EPYC).", "Our DFT code, HSE06 single point (6 atoms, 135 k-points): 2.6 min on 16 vCPUs (AMD EPYC).", "Our DFT code, r²SCAN DFPT permittivity and Born charges with their ground state (6 atoms, 48 k-points): 3.6 min on 4 vCPUs (AMD EPYC).", "Our DFT code, r²SCAN DFPT Γ-point phonons with their ground state (6 atoms, 48 k-points): 4.3 min on 16 vCPUs (AMD EPYC).", "pydefect, finite-size charge corrections, 21 runs: 2 to 3 s each on 4 vCPUs, summing to 43 s.", "Its runs, timed or not, include those on the perfect crystal, and the semilocal search for the defect's structures."]}}